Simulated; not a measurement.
{"formula": "Gd7YO12", "space_group": "I2_12_12_1", "property": "infrared spectrum", "method": {"name": "r²SCAN, from the harmonic vibrations at Γ and the Born charges, with those charges from Berry phases, and with the electronic permittivity in HSE06", "program": "dft", "known_error": "In our tests of r²SCAN on 200 measured infrared and Raman lines of 41 crystals, half of the frequencies were within 1.6% and nine in ten within 7%, soft ones worst, but no intensity was compared with a measurement; none of those tests was on a magnet."}, "notes": ["In our tests HSE06's electronic permittivity was 5% below the measured one in MnO, and 7 to 25% below PBEsol+U's in four oxides.", "By symmetry, the optical modes are 27A, seen in Raman spectra alone; and 30B1 + 30B2 + 30B3, seen in both Raman and infrared spectra.", "Only a few kinds of bond are examined in naming a mode's motion, so it may also stretch others.", "The lines are at their harmonic, transverse frequencies. Stability away from Γ wasn't calculated. Intensities are areas, averaged over directions and for a mole of the formula as it's written. A relative one has the largest as 100, and is null where symmetry forbids the line. Brackets give the direction of the field that is absorbed. Only the main shares of the kinetic energy are given.", "The remaining notes are on the crystal's structure and ground state.", "The gap in r²SCAN is typically 20 to 30% too narrow, by our tests.", "r²SCAN can choose the wrong magnetic order, or give one to a crystal that really has none."], "caution": "Some of these results are doubtful; see the notes after them.", "structure": {"cell": {"a": 10.778, "b": 10.773, "c": 10.782}, "sites": [["Gd", "4a", 0.2183, 0, 0.25], ["Gd", "4a", 0.7194, 0, 0.25], ["Gd", "4b", 0.25, 0.7814, 0], ["Gd", "4c", 0, 0.25, 0.2177], ["Gd", "4c", 0, 0.25, 0.7192], ["Gd", "8d", 0.0003, 0.0013, 0.9992], ["Y", "4b", 0.25, 0.2821, 0], ["O", "8d", 0.0988, 0.1401, 0.3707], ["O", "8d", 0.1013, 0.3574, 0.8716], ["O", "8d", 0.1293, 0.0992, 0.6412], ["O", "8d", 0.1298, 0.4003, 0.1392], ["O", "8d", 0.1407, 0.3711, 0.5994], ["O", "8d", 0.1423, 0.131, 0.098]], "relaxed_in": "r²SCAN", "starting_structure": "a guess, made by putting other elements into another crystal's structure, and relaxing or resizing it with learned potentials"}, "values": {"infrared_active_lines": 90, "strongest_line_cm-1": 264, "its_intensity_km_per_mol": 2117, "total_intensity_km_per_mol": 16623, "highest_polar_longitudinal_frequency_cm-1": 601, "lines": [{"frequency_cm-1": 80, "symmetry": "A", "relative_intensity": null, "raman_active": true, "kinetic_energy": "Gd 95%"}, {"frequency_cm-1": 85, "symmetry": "B2 (∥ b)", "relative_intensity": 0, "raman_active": true, "kinetic_energy": "Gd 95%"}, {"frequency_cm-1": 86, "symmetry": "B3 (∥ a)", "relative_intensity": 0, "raman_active": true, "kinetic_energy": "Gd 94%"}, {"frequency_cm-1": 87, "symmetry": "B1 (∥ c)", "relative_intensity": 0, "raman_active": true, "kinetic_energy": "Gd 92%"}, {"frequency_cm-1": 94, "symmetry": "A", "relative_intensity": null, "raman_active": true, "kinetic_energy": "Gd 96%"}, {"frequency_cm-1": 95, "symmetry": "B2 (∥ b)", "relative_intensity": 0, "raman_active": true, "kinetic_energy": "Gd 95%"}, {"frequency_cm-1": 96, "symmetry": "B3 (∥ a)", "relative_intensity": 0, "raman_active": true, "kinetic_energy": "Gd 93%"}, {"frequency_cm-1": 97, "symmetry": "A", "relative_intensity": null, "raman_active": true, "kinetic_energy": "Gd 89%"}, {"frequency_cm-1": 102, "symmetry": "B3 (∥ a)", "relative_intensity": 0, "raman_active": true, "kinetic_energy": "Gd 91%"}, {"frequency_cm-1": 102, "symmetry": "B1 (∥ c)", "relative_intensity": 0, "raman_active": true, "kinetic_energy": "Gd 87%"}, {"frequency_cm-1": 103, "symmetry": "B2 (∥ b)", "relative_intensity": 0, "raman_active": true, "kinetic_energy": "Gd 87%"}, {"frequency_cm-1": 105, "symmetry": "B1 (∥ c)", "relative_intensity": 0, "raman_active": true, "kinetic_energy": "Gd 78%, Y 16%"}, {"frequency_cm-1": 113, "symmetry": "B2 (∥ b)", "relative_intensity": 0, "raman_active": true, "kinetic_energy": "Gd 97%"}, {"frequency_cm-1": 114, "symmetry": "B3 (∥ a)", "relative_intensity": 0, "raman_active": true, "kinetic_energy": "Gd 95%"}, {"frequency_cm-1": 115, "symmetry": "B1 (∥ c)", "relative_intensity": 0, "raman_active": true, "kinetic_energy": "Gd 89%"}, {"frequency_cm-1": 120, "symmetry": "A", "relative_intensity": null, "raman_active": true, "kinetic_energy": "Gd 88%"}, {"frequency_cm-1": 123, "symmetry": "B2 (∥ b)", "relative_intensity": 0, "raman_active": true, "kinetic_energy": "Gd 97%"}, {"frequency_cm-1": 125, "symmetry": "B3 (∥ a)", "relative_intensity": 0, "raman_active": true, "kinetic_energy": "Gd 94%"}, {"frequency_cm-1": 127, "symmetry": "B1 (∥ c)", "relative_intensity": 0, "raman_active": true, "kinetic_energy": "Gd 92%"}, {"frequency_cm-1": 132, "symmetry": "B1 (∥ c)", "relative_intensity": 0, "raman_active": true, "kinetic_energy": "Gd 90%"}, {"frequency_cm-1": 133, "symmetry": "B3 (∥ a)", "relative_intensity": 0, "raman_active": true, "kinetic_energy": "Gd 95%"}, {"frequency_cm-1": 134, "symmetry": "B1 (∥ c)", "relative_intensity": 0, "raman_active": true, "kinetic_energy": "Gd 96%"}, {"frequency_cm-1": 134, "symmetry": "B2 (∥ b)", "relative_intensity": 0, "raman_active": true, "kinetic_energy": "Gd 96%"}, {"frequency_cm-1": 139, "symmetry": "B2 (∥ b)", "relative_intensity": 0, "raman_active": true, "kinetic_energy": "Gd 88%"}, {"frequency_cm-1": 145, "symmetry": "B1 (∥ c)", "relative_intensity": 0, "raman_active": true, "kinetic_energy": "Gd 91%"}, {"frequency_cm-1": 145, "symmetry": "A", "relative_intensity": null, "raman_active": true, "kinetic_energy": "Gd 96%"}, {"frequency_cm-1": 146, "symmetry": "B2 (∥ b)", "relative_intensity": 0, "raman_active": true, "kinetic_energy": "Gd 88%"}, {"frequency_cm-1": 146, "symmetry": "B3 (∥ a)", "relative_intensity": 0, "raman_active": true, "kinetic_energy": "Gd 78%, Y 17%"}, {"frequency_cm-1": 155, "symmetry": "A", "relative_intensity": null, "raman_active": true, "kinetic_energy": "Gd 83%"}, {"frequency_cm-1": 167, "symmetry": "B3 (∥ a)", "relative_intensity": 0, "raman_active": true, "kinetic_energy": "Gd 53%, Y 43%"}, {"frequency_cm-1": 173, "symmetry": "A", "relative_intensity": null, "raman_active": true, "kinetic_energy": "Gd 92%"}, {"frequency_cm-1": 177, "symmetry": "B1 (∥ c)", "relative_intensity": 0, "raman_active": true, "kinetic_energy": "Gd 93%"}, {"frequency_cm-1": 178, "symmetry": "B3 (∥ a)", "relative_intensity": 0, "raman_active": true, "kinetic_energy": "Gd 81%"}, {"frequency_cm-1": 178, "symmetry": "B2 (∥ b)", "relative_intensity": 0, "raman_active": true, "kinetic_energy": "Gd 93%"}, {"frequency_cm-1": 179, "symmetry": "B2 (∥ b)", "relative_intensity": 0, "raman_active": true, "kinetic_energy": "Gd 94%"}, {"frequency_cm-1": 179, "symmetry": "A", "relative_intensity": null, "raman_active": true, "kinetic_energy": "Gd 96%"}, {"frequency_cm-1": 180, "symmetry": "B3 (∥ a)", "relative_intensity": 0, "raman_active": true, "kinetic_energy": "Gd 93%"}, {"frequency_cm-1": 188, "symmetry": "B2 (∥ b)", "relative_intensity": 0, "raman_active": true, "kinetic_energy": "Gd 69%, Y 25%"}, {"frequency_cm-1": 192, "symmetry": "B1 (∥ c)", "relative_intensity": 0, "raman_active": true, "kinetic_energy": "Gd 74%, Y 21%"}, {"frequency_cm-1": 198, "symmetry": "B3 (∥ a)", "relative_intensity": 0, "raman_active": true, "kinetic_energy": "Y 46%, Gd 45%"}, {"frequency_cm-1": 198, "symmetry": "A", "relative_intensity": null, "raman_active": true, "kinetic_energy": "Y 60%, Gd 31%"}, {"frequency_cm-1": 207, "symmetry": "B1 (∥ c)", "relative_intensity": 0, "raman_active": true, "kinetic_energy": "Y 60%, Gd 27%"}, {"frequency_cm-1": 230, "symmetry": "B2 (∥ b)", "relative_intensity": 3, "raman_active": true, "kinetic_energy": "Gd 69%, Y 27%"}, {"frequency_cm-1": 232, "symmetry": "B1 (∥ c)", "relative_intensity": 3, "raman_active": true, "kinetic_energy": "Gd 63%, Y 33%"}, {"frequency_cm-1": 234, "symmetry": "B3 (∥ a)", "relative_intensity": 3, "raman_active": true, "kinetic_energy": "Gd 61%, Y 33%"}, {"frequency_cm-1": 262, "symmetry": "B1 (∥ c)", "relative_intensity": 98, "raman_active": true, "kinetic_energy": "O 86%", "motion": "stretches Gd–O"}, {"frequency_cm-1": 263, "symmetry": "B2 (∥ b)", "relative_intensity": 97, "raman_active": true, "kinetic_energy": "O 88%", "motion": "stretches Gd–O"}, {"frequency_cm-1": 264, "symmetry": "B3 (∥ a)", "relative_intensity": 100, "raman_active": true, "kinetic_energy": "O 86%", "motion": "stretches Gd–O"}, {"frequency_cm-1": 283, "symmetry": "A", "relative_intensity": null, "raman_active": true, "kinetic_energy": "O 95%", "motion": "stretches Gd–O"}, {"frequency_cm-1": 286, "symmetry": "B2 (∥ b)", "relative_intensity": 23, "raman_active": true, "kinetic_energy": "O 92%", "motion": "stretches Gd–O"}, {"frequency_cm-1": 290, "symmetry": "B1 (∥ c)", "relative_intensity": 21, "raman_active": true, "kinetic_energy": "O 92%", "motion": "stretches Gd–O"}, {"frequency_cm-1": 290, "symmetry": "B3 (∥ a)", "relative_intensity": 24, "raman_active": true, "kinetic_energy": "O 92%", "motion": "stretches Gd–O"}, {"frequency_cm-1": 291, "symmetry": "B2 (∥ b)", "relative_intensity": 0, "raman_active": true, "kinetic_energy": "O 97%"}, {"frequency_cm-1": 294, "symmetry": "B1 (∥ c)", "relative_intensity": 2, "raman_active": true, "kinetic_energy": "O 95%", "motion": "stretches Gd–O"}, {"frequency_cm-1": 296, "symmetry": "B3 (∥ a)", "relative_intensity": 4, "raman_active": true, "kinetic_energy": "O 92%", "motion": "stretches Gd–O"}, {"frequency_cm-1": 298, "symmetry": "B1 (∥ c)", "relative_intensity": 0, "raman_active": true, "kinetic_energy": "O 97%"}, {"frequency_cm-1": 300, "symmetry": "B2 (∥ b)", "relative_intensity": 0, "raman_active": true, "kinetic_energy": "O 97%", "motion": "stretches Gd–O"}, {"frequency_cm-1": 300, "symmetry": "B3 (∥ a)", "relative_intensity": 0, "raman_active": true, "kinetic_energy": "O 97%", "motion": "stretches Gd–O"}, {"frequency_cm-1": 303, "symmetry": "B3 (∥ a)", "relative_intensity": 25, "raman_active": true, "kinetic_energy": "O 95%", "motion": "stretches Gd–O"}, {"frequency_cm-1": 303, "symmetry": "B1 (∥ c)", "relative_intensity": 20, "raman_active": true, "kinetic_energy": "O 93%", "motion": "stretches Gd–O"}, {"frequency_cm-1": 304, "symmetry": "B2 (∥ b)", "relative_intensity": 26, "raman_active": true, "kinetic_energy": "O 95%", "motion": "stretches Gd–O"}, {"frequency_cm-1": 308, "symmetry": "A", "relative_intensity": null, "raman_active": true, "kinetic_energy": "O 98%"}, {"frequency_cm-1": 311, "symmetry": "A", "relative_intensity": null, "raman_active": true, "kinetic_energy": "O 99%", "motion": "stretches Gd–O"}, {"frequency_cm-1": 324, "symmetry": "B2 (∥ b)", "relative_intensity": 6, "raman_active": true, "kinetic_energy": "O 98%", "motion": "stretches Gd–O"}, {"frequency_cm-1": 325, "symmetry": "B1 (∥ c)", "relative_intensity": 4, "raman_active": true, "kinetic_energy": "O 98%"}, {"frequency_cm-1": 326, "symmetry": "B3 (∥ a)", "relative_intensity": 0, "raman_active": true, "kinetic_energy": "O 99%", "motion": "stretches Gd–O"}, {"frequency_cm-1": 327, "symmetry": "A", "relative_intensity": null, "raman_active": true, "kinetic_energy": "O 98%", "motion": "stretches Gd–O"}, {"frequency_cm-1": 327, "symmetry": "B2 (∥ b)", "relative_intensity": 0, "raman_active": true, "kinetic_energy": "O 98%", "motion": "stretches Gd–O"}, {"frequency_cm-1": 328, "symmetry": "A", "relative_intensity": null, "raman_active": true, "kinetic_energy": "O 98%", "motion": "stretches Gd–O"}, {"frequency_cm-1": 329, "symmetry": "B3 (∥ a)", "relative_intensity": 2, "raman_active": true, "kinetic_energy": "O 98%", "motion": "stretches Gd–O"}, {"frequency_cm-1": 330, "symmetry": "B1 (∥ c)", "relative_intensity": 3, "raman_active": true, "kinetic_energy": "O 97%", "motion": "stretches Gd–O"}, {"frequency_cm-1": 335, "symmetry": "B2 (∥ b)", "relative_intensity": 85, "raman_active": true, "kinetic_energy": "O 92%", "motion": "stretches Gd–O"}, {"frequency_cm-1": 336, "symmetry": "B3 (∥ a)", "relative_intensity": 83, "raman_active": true, "kinetic_energy": "O 92%", "motion": "stretches Gd–O"}, {"frequency_cm-1": 337, "symmetry": "B1 (∥ c)", "relative_intensity": 94, "raman_active": true, "kinetic_energy": "O 93%", "motion": "stretches Gd–O"}, {"frequency_cm-1": 342, "symmetry": "A", "relative_intensity": null, "raman_active": true, "kinetic_energy": "O 96%", "motion": "stretches Gd–O"}, {"frequency_cm-1": 356, "symmetry": "B1 (∥ c)", "relative_intensity": 0, "raman_active": true, "kinetic_energy": "O 96%", "motion": "stretches Gd–O"}, {"frequency_cm-1": 359, "symmetry": "B2 (∥ b)", "relative_intensity": 0, "raman_active": true, "kinetic_energy": "O 96%", "motion": "stretches Gd–O"}, {"frequency_cm-1": 360, "symmetry": "A", "relative_intensity": null, "raman_active": true, "kinetic_energy": "O 96%", "motion": "stretches Gd–O"}, {"frequency_cm-1": 361, "symmetry": "B3 (∥ a)", "relative_intensity": 0, "raman_active": true, "kinetic_energy": "O 94%", "motion": "stretches Gd–O"}, {"frequency_cm-1": 361, "symmetry": "A", "relative_intensity": null, "raman_active": true, "kinetic_energy": "O 97%", "motion": "stretches Gd–O"}, {"frequency_cm-1": 363, "symmetry": "A", "relative_intensity": null, "raman_active": true, "kinetic_energy": "O 96%", "motion": "stretches Gd–O"}, {"frequency_cm-1": 369, "symmetry": "B3 (∥ a)", "relative_intensity": 0, "raman_active": true, "kinetic_energy": "O 97%", "motion": "stretches Gd–O"}, {"frequency_cm-1": 370, "symmetry": "A", "relative_intensity": null, "raman_active": true, "kinetic_energy": "O 95%", "motion": "stretches Gd–O"}, {"frequency_cm-1": 370, "symmetry": "B2 (∥ b)", "relative_intensity": 0, "raman_active": true, "kinetic_energy": "O 97%", "motion": "stretches Gd–O"}, {"frequency_cm-1": 372, "symmetry": "B1 (∥ c)", "relative_intensity": 0, "raman_active": true, "kinetic_energy": "O 96%", "motion": "stretches Gd–O"}, {"frequency_cm-1": 382, "symmetry": "B3 (∥ a)", "relative_intensity": 5, "raman_active": true, "kinetic_energy": "O 99%"}, {"frequency_cm-1": 382, "symmetry": "B1 (∥ c)", "relative_intensity": 3, "raman_active": true, "kinetic_energy": "O 98%", "motion": "stretches Gd–O"}, {"frequency_cm-1": 383, "symmetry": "B2 (∥ b)", "relative_intensity": 5, "raman_active": true, "kinetic_energy": "O 99%", "motion": "stretches Gd–O"}, {"frequency_cm-1": 394, "symmetry": "A", "relative_intensity": null, "raman_active": true, "kinetic_energy": "O 98%", "motion": "stretches Gd–O"}, {"frequency_cm-1": 409, "symmetry": "B3 (∥ a)", "relative_intensity": 0, "raman_active": true, "kinetic_energy": "O 98%", "motion": "stretches Gd–O"}, {"frequency_cm-1": 409, "symmetry": "B2 (∥ b)", "relative_intensity": 0, "raman_active": true, "kinetic_energy": "O 97%", "motion": "stretches Gd–O"}, {"frequency_cm-1": 410, "symmetry": "B1 (∥ c)", "relative_intensity": 0, "raman_active": true, "kinetic_energy": "O 98%", "motion": "stretches Gd–O"}, {"frequency_cm-1": 415, "symmetry": "A", "relative_intensity": null, "raman_active": true, "kinetic_energy": "O 97%", "motion": "stretches Gd–O"}, {"frequency_cm-1": 423, "symmetry": "B3 (∥ a)", "relative_intensity": 3, "raman_active": true, "kinetic_energy": "O 99%", "motion": "stretches Gd–O"}, {"frequency_cm-1": 424, "symmetry": "B1 (∥ c)", "relative_intensity": 2, "raman_active": true, "kinetic_energy": "O 99%", "motion": "stretches Gd–O"}, {"frequency_cm-1": 426, "symmetry": "B2 (∥ b)", "relative_intensity": 3, "raman_active": true, "kinetic_energy": "O 99%", "motion": "stretches Gd–O"}, {"frequency_cm-1": 437, "symmetry": "B3 (∥ a)", "relative_intensity": 0, "raman_active": true, "kinetic_energy": "O 99%", "motion": "stretches Gd–O"}, {"frequency_cm-1": 438, "symmetry": "B2 (∥ b)", "relative_intensity": 0, "raman_active": true, "kinetic_energy": "O 99%", "motion": "stretches Gd–O"}, {"frequency_cm-1": 438, "symmetry": "B1 (∥ c)", "relative_intensity": 0, "raman_active": true, "kinetic_energy": "O 99%", "motion": "stretches Gd–O"}, {"frequency_cm-1": 449, "symmetry": "B3 (∥ a)", "relative_intensity": 0, "raman_active": true, "kinetic_energy": "O 99%", "motion": "stretches Gd–O"}, {"frequency_cm-1": 450, "symmetry": "B2 (∥ b)", "relative_intensity": 0, "raman_active": true, "kinetic_energy": "O 99%", "motion": "stretches Gd–O"}, {"frequency_cm-1": 451, "symmetry": "B1 (∥ c)", "relative_intensity": 0, "raman_active": true, "kinetic_energy": "O 99%", "motion": "stretches Gd–O"}, {"frequency_cm-1": 487, "symmetry": "A", "relative_intensity": null, "raman_active": true, "kinetic_energy": "O 97%", "motion": "stretches Gd–O"}, {"frequency_cm-1": 510, "symmetry": "B3 (∥ a)", "relative_intensity": 0, "raman_active": true, "kinetic_energy": "O 97%", "motion": "stretches Gd–O"}, {"frequency_cm-1": 512, "symmetry": "B2 (∥ b)", "relative_intensity": 0, "raman_active": true, "kinetic_energy": "O 97%", "motion": "stretches Gd–O"}, {"frequency_cm-1": 513, "symmetry": "B1 (∥ c)", "relative_intensity": 0, "raman_active": true, "kinetic_energy": "O 97%", "motion": "stretches Gd–O"}, {"frequency_cm-1": 534, "symmetry": "B2 (∥ b)", "relative_intensity": 8, "raman_active": true, "kinetic_energy": "O 97%", "motion": "stretches Gd–O"}, {"frequency_cm-1": 536, "symmetry": "B3 (∥ a)", "relative_intensity": 9, "raman_active": true, "kinetic_energy": "O 97%", "motion": "stretches Gd–O"}, {"frequency_cm-1": 537, "symmetry": "B1 (∥ c)", "relative_intensity": 8, "raman_active": true, "kinetic_energy": "O 96%", "motion": "stretches Gd–O"}, {"frequency_cm-1": 546, "symmetry": "A", "relative_intensity": null, "raman_active": true, "kinetic_energy": "O 100%", "motion": "stretches Gd–O"}, {"frequency_cm-1": 552, "symmetry": "A", "relative_intensity": null, "raman_active": true, "kinetic_energy": "O 100%", "motion": "stretches Gd–O"}, {"frequency_cm-1": 554, "symmetry": "A", "relative_intensity": null, "raman_active": true, "kinetic_energy": "O 100%", "motion": "stretches Gd–O"}, {"frequency_cm-1": 562, "symmetry": "A", "relative_intensity": null, "raman_active": true, "kinetic_energy": "O 97%", "motion": "stretches Gd–O"}, {"frequency_cm-1": 564, "symmetry": "A", "relative_intensity": null, "raman_active": true, "kinetic_energy": "O 97%", "motion": "stretches Gd–O"}, {"frequency_cm-1": 569, "symmetry": "B2 (∥ b)", "relative_intensity": 0, "raman_active": true, "kinetic_energy": "O 97%", "motion": "stretches Gd–O"}, {"frequency_cm-1": 570, "symmetry": "B1 (∥ c)", "relative_intensity": 0, "raman_active": true, "kinetic_energy": "O 97%", "motion": "stretches Gd–O"}, {"frequency_cm-1": 571, "symmetry": "B3 (∥ a)", "relative_intensity": 0, "raman_active": true, "kinetic_energy": "O 97%", "motion": "stretches Gd–O"}]}, "ground_state": {"method": "r²SCAN", "program": "dft", "energy_above_hull_meV_per_atom": 1, "magnetic_order": "ferrimagnetic", "kind_of_order_is_decided_in_this_method": false}, "notes_on_the_results": {"notes": ["The second strongest line, at 262 cm⁻¹, is 98% as strong as the strongest, so a small error could make them change places.", "The Born charges, as means over directions and each element's atoms, are 3.81 for Gd, 3.69 for Y and −2.53 for O. A line's dipole needn't follow from the mean Born charges, since their principal values run from 2.91 to 4.44 for Gd.", "The remaining notes are on the crystal's structure and ground state.", "The magnetic order is undecided, since the lowest states are too close to rank with confidence."]}, "run_times": {"this_property": ["r²SCAN finite-difference Γ-point phonons with their ground state (40 atoms, 3×3×3 k-mesh, spin-polarised): 92 min on 16 vCPUs (AMD EPYC).", "r²SCAN single point with Berry-phase polarisation, 61 runs (40 atoms, 3×3×3 k-mesh, spin-polarised): 6.5 to 18 min each on 16 vCPUs (AMD EPYC), summing to 9.1 h.", "HSE06 single point (40 atoms, 4 k-points, spin-polarised): 81 s on 16 vCPUs (AMD EPYC).", "HSE06 DFPT permittivity and Born charges with their ground state (40 atoms, 4 k-points, spin-polarised): 20 min on 32 vCPUs (AMD EPYC).", "Together these used 182 vCPU-hours."]}}